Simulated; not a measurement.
{"formula": "LaTaO4", "space_group": "P2_1/c", "property": "effective masses", "method": {"name": "r²SCAN without spin–orbit coupling or phonons, as the bare bands' conductivity masses, averaged over each edge's carriers at 300 K", "program": "The DFT code and BoltzTraP2 26.3.1"}, "notes": ["A carrier's mass is the harmonic mean over directions.", "The distance to the next band is the least at one k-point, among the states within 0.1 eV of the edge.", "Spin–orbit coupling on its heavy atoms can change the masses markedly.", "Coordinates of k are in the reciprocal axes of the conventional cell.", "The remaining notes are on the crystal's structure and ground state.", "In a wide-gap oxide of Ti, V, Nb, Ta, Mo or W, the gap in r²SCAN is typically 0 to 15% below the measured edge of absorption, by our tests."], "caution": "Some of these results are doubtful; see the notes after them.", "structure": {"cell": {"a": 7.67, "b": 5.576, "c": 7.82, "beta": 101.42}, "sites": [["La", "4e", 0.1553, 0.2274, 0.4028], ["Ta", "4e", 0.3329, 0.7346, 0.1978], ["O", "4e", 0.1183, 0.5172, 0.1687], ["O", "4e", 0.165, -0.0099, 0.1368], ["O", "4e", 0.332, 0.6663, 0.948], ["O", "4e", 0.4473, 0.0833, 0.7894]], "relaxed_in": "r²SCAN", "starting_structure": "a measured one from the Crystallography Open Database"}, "values": {"electron_mass_mₑ": 1.2, "electron_masses_by_direction_mₑ": {"at 5° from c": 0.56, "at 5° from the normal to the bc plane": 2.5, "along b": 3.2}, "electron_density_of_states_mass_mₑ": 2.1, "effective_density_of_conduction_states_at_300_K_per_cm3": 7.9e+19, "conduction_bottom_at": "Γ", "distance_to_the_next_conduction_band_eV": 0.0, "hole_mass_mₑ": 3.5, "hole_masses_by_direction_mₑ": {"at 20° from the normal to the ab plane": 3.0, "along b": 3.4, "at 20° from a": 4.4}, "hole_density_of_states_mass_mₑ": 4.7, "effective_density_of_valence_states_at_300_K_per_cm3": 2.6e+20, "valence_top_at": "near k = (0.32, 0, −0.37)", "distance_to_the_next_valence_band_eV": 0.0}, "ground_state": {"method": "r²SCAN", "program": "dft", "energy_above_hull_meV_per_atom": 0, "magnetic_order": "none"}, "notes_on_the_results": {"on_the_method": {"known_error": "We have no test on bands as narrow as its holes', whose masses depend strongly on the functional, and whose real carriers often hop as small polarons, while in our tests the electrons' masses of 12 semiconductors were 8% off HSE06's."}}, "run_times": {"this_property": ["r²SCAN single point with band energies, 6 runs (24 atoms, 32 k-points): from 8 s (bands at 55 k-points) to 67 s (bands at 320 k-points) on 16 vCPUs, summing to 3.2 min.", "r²SCAN single point with band energies (24 atoms, 32 k-points, bands at 1 k-point): 13 s on 4 vCPUs (AMD EPYC).", "BoltzTraP2, band interpolation and Boltzmann transport (24 atoms, 10 bands, 616 irreducible k-points): 23 s on 4 vCPUs (AMD EPYC).", "Together these used 54 vCPU-minutes."]}}